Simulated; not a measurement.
{"formula": "LiGaHfBr6", "space_group": "P-31c", "property": "electric field gradients and quadrupole couplings", "method": {"name": "r²SCAN+rVV10", "program": "dft", "known_error": "In our tests on 74 crystals, 83 quadrupole couplings of various elements lay typically 10% from the measured ones, and within 25% four times in five, though small ones can be far off."}, "notes": ["The gradients are for atoms at rest. Vzz is the tensor's principal value of largest size. A coupling is the size of eQVzz/h, for the isotope's tabulated quadrupole moment Q (Stone, IAEA, INDC(NDS)-0833, 2021).", "Spin–orbit coupling is left out, which can move the gradients at and beside Hf. In our tests it moved some heavy elements' by next to nothing, and Bi's in Bi₂Se₃ by over half.", "The remaining notes are on the crystal's structure and ground state.", "The gap of a halide in r²SCAN+rVV10 is typically 25 to 35% too narrow, by our tests."], "values": {"sites": {"Li": {"Vzz_1e21_V_per_m2": 0.0}, "Ga": {"Vzz_1e21_V_per_m2": -0.25, "asymmetry": 0.0, "isotope": "69Ga", "quadrupole_coupling_size_MHz": 1.02, "highest_NQR_line_MHz": 0.509}, "Hf": {"Vzz_1e21_V_per_m2": -0.38, "asymmetry": 0.0, "isotope": "177Hf", "quadrupole_coupling_size_MHz": 30.6, "highest_NQR_line_MHz": 6.56}, "Br": {"Vzz_1e21_V_per_m2": 15.3, "asymmetry": 0.53, "Vzz_axis": "towards a neighbouring Hf", "isotope": "79Br", "quadrupole_coupling_size_MHz": 114, "highest_NQR_line_MHz": 59.6}}}, "structure": {"cell": {"a": 6.851, "c": 13.054}, "sites": [["Li", "2c", "1/3", "2/3", 0.25], ["Ga", "2b", 0, 0, 0], ["Hf", "2d", "2/3", "1/3", 0.25], ["Br", "12i", 0.0102, 0.3696, 0.634]], "relaxed_in": "r²SCAN+rVV10", "starting_structure": "a calculated one from the Alexandria database"}, "ground_state": {"method": "r²SCAN+rVV10", "program": "dft", "energy_above_hull_meV_per_atom": 42, "magnetic_order": "none"}, "notes_on_the_results": {"notes": ["By Löwdin's projections, Br's p orbital along the axis of Vzz holds 1.69 electrons, and the two across it 1.85 each on average. These counts move charge from anions to cations, so they compare only between sites with like neighbours, and to about 0.03 electron. In our tests an imbalance of under 0.2 electron followed the gradient poorly.", "At Li, Vzz is under 0.005 in size, and is counted as zero."]}, "run_times": {"this_property": ["r²SCAN+rVV10 single point with electric field gradients (18 atoms, 75 k-points): 38 s on 4 vCPUs (Intel Xeon).", "r²SCAN+rVV10 single point (18 atoms, 75 k-points): 42 s on 4 vCPUs (Intel Xeon).", "Together these used 5.3 vCPU-minutes."]}}